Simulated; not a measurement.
{"formula": "Zr3NiCu2", "space_group": "Cmmm", "property": "magnetic moments under pressure", "method": {"name": "r²SCAN, from cells of slightly less and more volume with the shape and atoms relaxed, at 0 K", "program": "dft", "known_error": "In our tests of r²SCAN on three strongly magnetic metals, the net moment's fall with pressure was within 12% of the measured one in two of them, but three times too small in YFe₂, and in 29 crystals whose d ln m/d ln V was 1 or more, another meta-GGA found no magnetic order in half, and typically differed by a factor of two in the rest."}, "caution": "The crystal's structure or ground state is in some doubt; see the notes after the results.", "values": {"log_moment_slope_with_log_volume": 2.24, "hydrostatic_bulk_modulus_GPa": 129}, "structure": {"cell": {"a": 4.584, "b": 13.712, "c": 3.242}, "sites": [["Zr", "2a", 0, 0, 0], ["Zr", "4i", 0, 0.3407, 0], ["Ni", "2c", 0.5, 0, 0.5], ["Cu", "4j", 0, 0.1779, 0.5]], "relaxed_in": "r²SCAN", "starting_structure": "a calculated one from the Alexandria database"}, "ground_state": {"method": "r²SCAN", "program": "dft", "energy_above_hull_meV_per_atom": 83, "magnetic_order": "antiferromagnetic"}, "notes_on_the_results": {"notes": ["With 2% less and more volume (steps of 0.02 in ln V), and the shape and atoms relaxed, in the same magnetic order, the pressure changes by +2.68 and −2.48 GPa, which is a bulk modulus of 129 GPa. Each 1% of volume changes a by 0.33%, b by 0.34% and c by 0.33%.", "The integral of the spin density's size, which is 0.30 μB per atom, changes by −4.73% when squeezed and by +4.22% when stretched, so d ln m/d ln V is 2.24.", "The remaining notes are on the crystal's structure and ground state.", "DFT often gives a metal weak moments that the real one lacks, so this one's may not be real."]}, "run_times": {"this_property": ["r²SCAN relaxation in a fixed cell, 8 runs (12 atoms, 432 k-points, spin-polarised): from 24 s to 85 s (both of those: 4 steps) on 16 vCPUs, summing to 7.0 min."]}}